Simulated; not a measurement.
{"formula": "CdSnO3", "space_group": "Pnma", "property": "Bader charges", "method": {"name": "r²SCAN, with Bader's analysis of the density", "program": "our DFT code", "known_error": "In our tests on over 100 crystals, our DFT code's and VASP's mean charges of an element differed by 0.01 e in the median, and by about 0.3 e at most, in perchlorates, where our DFT code's match a calculation with all the electrons."}, "notes": ["A Bader charge is not an oxidation state: in a salt it's usually smaller, and in an alloy it also counts how the atoms share the space.", "Our own script averages the atoms' charges, and gives any maximum of the density on a bond between two like atoms of a non-metal or metalloid to those atoms.", "The values leave out spin–orbit coupling.", "The remaining notes are on the crystal's structure and ground state.", "A real form can lie above another if it is made at high pressure or temperature. DFT can also misrank two forms, as r²SCAN puts rutile above anatase, and hcp Co above bcc.", "The gap of an oxide of Zn, Cd, In or tetravalent Sn in r²SCAN is often half the real one."], "values": {"mean_charges_e": {"Cd": 1.33, "Sn": 2.59, "O": -1.3}, "mean_basin_volumes_Å3": {"Cd": 13.9, "Sn": 9.7, "O": 12.3}}, "structure": {"cell": {"a": 5.6, "b": 7.904, "c": 5.476}, "sites": [["Cd", "4c", 0.0462, 0.25, 0.4883], ["Sn", "4a", 0, 0, 0], ["O", "4c", 0.4497, 0.25, 0.6124], ["O", "8d", 0.1976, 0.5602, 0.6942]], "relaxed_in": "r²SCAN", "starting_structure": "a calculated one from the Materials Project"}, "ground_state": {"method": "r²SCAN", "program": "our DFT code", "energy_above_hull_meV_per_atom": 9, "magnetic_order": "none"}, "notes_on_the_results": {"notes": ["The remaining notes are on the crystal's structure and ground state.", "Another structure of this formula, one from the Materials Project in space group R-3, lies 8 meV per atom below the crystal."]}, "run_times": {"this_property": ["Our DFT code, r²SCAN single point with Bader charges (20 atoms, 150 k-points): 33 s on 4 vCPUs (AMD EPYC)."]}}